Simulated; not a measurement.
{"formula": "Ac2TeSe2", "space_group": "P-3m1", "property": "spin–orbit splittings at the band edges", "method": {"name": "r²SCAN with spin–orbit coupling", "program": "dft", "known_error": "In our tests on 11 semiconductors with no atom heavier than tellurium, r²SCAN's split-off energies were typically 5% under the measured ones (in Carrier and Wei, arXiv:cond-mat/0403409), while its gaps are usually too narrow, and its spin splittings have had only one test against measurement (Sakano et al., arXiv:1205.3005)."}, "notes": ["The bands, and so the gap, were made self-consistent with spin–orbit coupling, with no atom moved.", "The crystal has an inversion, which with time reversal keeps every level twofold, so no band's spins are split.", "The remaining notes are on the crystal's structure and ground state.", "The gap in r²SCAN+rVV10 is typically 20 to 30% too narrow, by our tests."], "caution": "Some of these results are doubtful; see the notes after them.", "values": {"r²SCAN_gap_without_the_coupling_eV": 2.32, "r²SCAN_gap_with_the_coupling_eV": 2.23, "valence_top_at": "Γ", "conduction_bottom_at": "M", "valence_spin_splitting_meV": 0, "valence_spin_splitting_coefficient_α_eV_Å": 0, "conduction_spin_splitting_meV": 0, "conduction_spin_splitting_coefficient_α_eV_Å": 0}, "structure": {"cell": {"a": 5.039, "c": 8.077}, "sites": [["Ac", "2d", "1/3", "2/3", 0.254], ["Te", "1a", 0, 0, 0], ["Se", "2d", "1/3", "2/3", 0.6403]], "relaxed_in": "r²SCAN+rVV10", "starting_structure": "a calculated one from the Alexandria database"}, "ground_state": {"method": "r²SCAN+rVV10", "program": "dft", "energy_above_hull_meV_per_atom": 18, "magnetic_order": "none"}, "notes_on_the_results": {"notes": ["Without the coupling, the valence edge at Γ has three levels within 544 meV. With it, the second pair of levels there lies 403 meV lower than the first, and the third 1.01 eV lower. The closest fit to one threefold level has a split-off energy of 711 meV. That doesn't count as a value, since levels so far apart may be unrelated, and fit by chance.", "Without the coupling, the conduction edge isn't a threefold level that lies clear of the other bands, so it gets no split-off energy."]}, "run_times": {"this_property": ["r²SCAN single point, 2 runs (5 atoms): 7 s (75 k-points) and 14 s (288 k-points) on 4 vCPUs (Intel Xeon).", "r²SCAN single point with band energies, 2 runs (5 atoms, 75 k-points): 8 s (bands at 63 k-points) and 8 s (bands at 11 k-points) on 4 vCPUs.", "r²SCAN+SOC single point with band energies (5 atoms, 75 k-points, with a search for the band edges over many further k-points): 44 s on 16 vCPUs (AMD EPYC).", "Together these used 14 vCPU-minutes."]}}